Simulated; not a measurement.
{"series": "Fluorite oxides with 2 Ce on cation sites, in a cell of 32 formula units, as a (001) film at -1% strain", "what_changes": "the host", "about": "These values are gathered from the members' own records, and the series may have further members that aren't given here. A pair of members is compared in the methods that have both. The methods disagree on it if two put it in opposite orders, each by more than any stated margin, and it's otherwise too close to tell if one is within that margin. Signs are counted likewise. A percentage is null where the mean size is within the margin. Agreement between methods doesn't show that they're right.", "quantities": [{"quantity": "the monoclinic (P2₁/c) phase's energy over that of the polar phase in the film's named orientation, in meV per formula unit", "methods_and_checks": ["DFT, from structures that the learned potential PET-MAD proposed. Each semilocal functional has its own relaxations, and any other method is a single point on those of r²SCAN+rVV10. A film is a bulk cell, strained from its own composition's stress-free polar phase. This phase takes its lowest orientation on that plane in r²SCAN+rVV10, while the polar one that it's set against isn't turned. The other methods mostly keep that orientation, which needn't be their lowest. The nearest checks against measurements follow, for r²SCAN+rVV10. The tetragonal phase's energy over the monoclinic's at 0 K, against the heats of that change in hot HfO2 and ZrO2: 28% too high on 2 values (mark 30%); the change is 98% off. This missed our marks. Whether the dopants with which one lab found a high remanent polarisation (Y, La, Sr, Ba, Nd, Sm and Er) favour polar over monoclinic HfO2, at 6.25%, more than those with a low one (Al, Ga, In, Mg, Co and Ni): 42 of 42 pairs go the right way. This met our marks. The order within either group wasn't tested. Which way HfO2's phases move with more Y, Sr, Ba, Mg or Ce, against experiment: 5 of 6 go the right way. This met our marks. The wrong one is Mg's."], "members": [{"member": "Hf0.5Zr0.5O2", "r²SCAN+rVV10": -15.9, "r²SCAN": -31.2, "PBEsol": -32.4, "LDA": -19.2, "HSE06": -39.5}, {"member": "HfO2", "r²SCAN+rVV10": -19.2, "r²SCAN": -35.0, "PBEsol": -35.5, "LDA": -23.2, "HSE06": -41.8}, {"member": "ZrO2", "r²SCAN+rVV10": -12.9, "r²SCAN": -27.4, "PBEsol": -29.7, "LDA": -15.4, "HSE06": -37.7}], "agreement": {"margin": 2.0, "all methods": {"on_each_member's_sign": {"agree": 3, "disagree": 0}, "on_each_pair's_order": {"agree": 2, "disagree": 0, "too_close_to_tell": 1}}, "r²SCAN against r²SCAN+rVV10": {"on_each_member's_sign": {"agree": 3, "disagree": 0}, "on_each_pair's_order": {"agree": 3, "disagree": 0}, "mean_difference": -15.2, "mean_absolute_difference_as_percent_of_the_mean_size": 95.0, "mean_absolute_difference_in_changes_between_members_as_percent_of_their_mean_size": 20.6}, "PBEsol against r²SCAN+rVV10": {"on_each_member's_sign": {"agree": 3, "disagree": 0}, "on_each_pair's_order": {"agree": 3, "disagree": 0}, "mean_difference": -16.5, "mean_absolute_difference_as_percent_of_the_mean_size": 103.3, "mean_absolute_difference_in_changes_between_members_as_percent_of_their_mean_size": 7.9}, "LDA against r²SCAN+rVV10": {"on_each_member's_sign": {"agree": 3, "disagree": 0}, "on_each_pair's_order": {"agree": 3, "disagree": 0}, "mean_difference": -3.27, "mean_absolute_difference_as_percent_of_the_mean_size": 20.4, "mean_absolute_difference_in_changes_between_members_as_percent_of_their_mean_size": 23.8}, "HSE06 against r²SCAN+rVV10": {"on_each_member's_sign": {"agree": 3, "disagree": 0}, "on_each_pair's_order": {"agree": 2, "disagree": 0, "too_close_to_tell": 1}, "mean_difference": -23.7, "mean_absolute_difference_as_percent_of_the_mean_size": 147.9, "mean_absolute_difference_in_changes_between_members_as_percent_of_their_mean_size": 34.9}}}, {"quantity": "the tetragonal (P4₂/nmc) phase's energy over that of the polar phase in the film's named orientation, in meV per formula unit", "methods_and_checks": ["DFT, from structures that the learned potential PET-MAD proposed. Each semilocal functional has its own relaxations, and any other method is a single point on those of r²SCAN+rVV10. A film is a bulk cell, strained from its own composition's stress-free polar phase. This phase takes its lowest orientation on that plane in r²SCAN+rVV10, while the polar one that it's set against isn't turned. The other methods mostly keep that orientation, which needn't be their lowest. The nearest checks against measurements follow, for r²SCAN+rVV10. The tetragonal phase's energy over the monoclinic's at 0 K, against the heats of that change in hot HfO2 and ZrO2: 28% too high on 2 values (mark 30%); the change is 98% off. This missed our marks. Whether the dopants with which one lab found a high remanent polarisation (Y, La, Sr, Ba, Nd, Sm and Er) favour polar over monoclinic HfO2, at 6.25%, more than those with a low one (Al, Ga, In, Mg, Co and Ni): 42 of 42 pairs go the right way. This met our marks. The order within either group wasn't tested. Which way HfO2's phases move with more Y, Sr, Ba, Mg or Ce, against experiment: 5 of 6 go the right way. This met our marks. The wrong one is Mg's."], "members": [{"member": "Hf0.5Zr0.5O2", "r²SCAN+rVV10": 41.2, "r²SCAN": 44.9, "PBEsol": 36.3, "LDA": 23.0, "HSE06": 41.4}, {"member": "HfO2", "r²SCAN+rVV10": 67.4, "r²SCAN": 70.3, "PBEsol": 59.8, "LDA": 50.6, "HSE06": 62.2}, {"member": "ZrO2", "r²SCAN+rVV10": 14.6, "r²SCAN": 19.5, "PBEsol": 12.4, "LDA": -4.8, "HSE06": 20.6}], "agreement": {"margin": 2.0, "all methods": {"on_each_member's_sign": {"agree": 2, "disagree": 1}, "on_each_pair's_order": {"agree": 3, "disagree": 0}}, "r²SCAN against r²SCAN+rVV10": {"on_each_member's_sign": {"agree": 3, "disagree": 0}, "on_each_pair's_order": {"agree": 3, "disagree": 0}, "mean_difference": 3.83, "mean_absolute_difference_as_percent_of_the_mean_size": 9.3, "mean_absolute_difference_in_changes_between_members_as_percent_of_their_mean_size": 3.8}, "PBEsol against r²SCAN+rVV10": {"on_each_member's_sign": {"agree": 3, "disagree": 0}, "on_each_pair's_order": {"agree": 3, "disagree": 0}, "mean_difference": -4.9, "mean_absolute_difference_as_percent_of_the_mean_size": 11.9, "mean_absolute_difference_in_changes_between_members_as_percent_of_their_mean_size": 10.2}, "LDA against r²SCAN+rVV10": {"on_each_member's_sign": {"agree": 2, "disagree": 1}, "on_each_pair's_order": {"agree": 3, "disagree": 0}, "mean_difference": -18.1, "mean_absolute_difference_as_percent_of_the_mean_size": 44.2, "mean_absolute_difference_in_changes_between_members_as_percent_of_their_mean_size": 4.9}, "HSE06 against r²SCAN+rVV10": {"on_each_member's_sign": {"agree": 3, "disagree": 0}, "on_each_pair's_order": {"agree": 3, "disagree": 0}, "mean_difference": 0.333, "mean_absolute_difference_as_percent_of_the_mean_size": 9.3, "mean_absolute_difference_in_changes_between_members_as_percent_of_their_mean_size": 21.2}}}, {"quantity": "the best-oriented polar phase's energy over that of the polar phase in the film's named orientation, in meV per formula unit", "methods_and_checks": ["DFT, from structures that the learned potential PET-MAD proposed. Each semilocal functional has its own relaxations, and any other method is a single point on those of r²SCAN+rVV10. A film is a bulk cell, strained from its own composition's stress-free polar phase. This phase takes its lowest orientation on that plane in r²SCAN+rVV10, while the polar one that it's set against isn't turned. The other methods mostly keep that orientation, which needn't be their lowest. The nearest checks against measurements follow, for r²SCAN+rVV10. The tetragonal phase's energy over the monoclinic's at 0 K, against the heats of that change in hot HfO2 and ZrO2: 28% too high on 2 values (mark 30%); the change is 98% off. This missed our marks. Whether the dopants with which one lab found a high remanent polarisation (Y, La, Sr, Ba, Nd, Sm and Er) favour polar over monoclinic HfO2, at 6.25%, more than those with a low one (Al, Ga, In, Mg, Co and Ni): 42 of 42 pairs go the right way. This met our marks. The order within either group wasn't tested. Which way HfO2's phases move with more Y, Sr, Ba, Mg or Ce, against experiment: 5 of 6 go the right way. This met our marks. The wrong one is Mg's."], "members": [{"member": "Hf0.5Zr0.5O2", "r²SCAN+rVV10": 0.0, "r²SCAN": 0.0, "PBEsol": 0.0, "LDA": 0.0, "HSE06": 0.0}, {"member": "HfO2", "r²SCAN+rVV10": 0.0, "r²SCAN": 0.0, "PBEsol": 0.0, "LDA": 0.0, "HSE06": 0.0}, {"member": "ZrO2", "r²SCAN+rVV10": 0.0, "r²SCAN": 0.0, "PBEsol": 0.0, "LDA": 0.0, "HSE06": 0.0}], "agreement": {"margin": 2.0, "all methods": {"on_each_member's_sign": {"agree": 0, "disagree": 0, "too_close_to_tell": 3}, "on_each_pair's_order": {"agree": 0, "disagree": 0, "too_close_to_tell": 3}}, "r²SCAN against r²SCAN+rVV10": {"on_each_member's_sign": {"agree": 0, "disagree": 0, "too_close_to_tell": 3}, "on_each_pair's_order": {"agree": 0, "disagree": 0, "too_close_to_tell": 3}, "mean_difference": 0.0, "mean_absolute_difference_as_percent_of_the_mean_size": null, "mean_absolute_difference_in_changes_between_members_as_percent_of_their_mean_size": null}, "PBEsol against r²SCAN+rVV10": {"on_each_member's_sign": {"agree": 0, "disagree": 0, "too_close_to_tell": 3}, "on_each_pair's_order": {"agree": 0, "disagree": 0, "too_close_to_tell": 3}, "mean_difference": 0.0, "mean_absolute_difference_as_percent_of_the_mean_size": null, "mean_absolute_difference_in_changes_between_members_as_percent_of_their_mean_size": null}, "LDA against r²SCAN+rVV10": {"on_each_member's_sign": {"agree": 0, "disagree": 0, "too_close_to_tell": 3}, "on_each_pair's_order": {"agree": 0, "disagree": 0, "too_close_to_tell": 3}, "mean_difference": 0.0, "mean_absolute_difference_as_percent_of_the_mean_size": null, "mean_absolute_difference_in_changes_between_members_as_percent_of_their_mean_size": null}, "HSE06 against r²SCAN+rVV10": {"on_each_member's_sign": {"agree": 0, "disagree": 0, "too_close_to_tell": 3}, "on_each_pair's_order": {"agree": 0, "disagree": 0, "too_close_to_tell": 3}, "mean_difference": 0.0, "mean_absolute_difference_as_percent_of_the_mean_size": null, "mean_absolute_difference_in_changes_between_members_as_percent_of_their_mean_size": null}}}, {"quantity": "the polar phase's gap, in eV", "methods_and_checks": ["DFT, from structures that the learned potential PET-MAD proposed. Each semilocal functional has its own relaxations, and any other method is a single point on those of r²SCAN+rVV10. A film is a bulk cell, strained from its own composition's stress-free polar phase. The gap counts a defect's level. The nearest checks against measurements follow. The HSE06 gap, against a film of Hf0.5Zr0.5O2: 6% too high on 1 value (mark 10%). This met our marks."], "members": [{"member": "Hf0.5Zr0.5O2", "r²SCAN+rVV10": 2.43, "r²SCAN": 2.38, "PBEsol": 2.14, "LDA": 2.2, "HSE06": 4.07}, {"member": "HfO2", "r²SCAN+rVV10": 2.44, "r²SCAN": 2.39, "PBEsol": 2.14, "LDA": 2.2, "HSE06": 4.09}, {"member": "ZrO2", "r²SCAN+rVV10": 2.42, "r²SCAN": 2.38, "PBEsol": 2.13, "LDA": 2.19, "HSE06": 4.04}], "agreement": {"margin": 0.03, "all methods": {"on_each_member's_sign": {"agree": 3, "disagree": 0}, "on_each_pair's_order": {"agree": 0, "disagree": 0, "too_close_to_tell": 3}}, "r²SCAN against r²SCAN+rVV10": {"on_each_member's_sign": {"agree": 3, "disagree": 0}, "on_each_pair's_order": {"agree": 0, "disagree": 0, "too_close_to_tell": 3}, "mean_difference": -0.0467, "mean_absolute_difference_as_percent_of_the_mean_size": 1.9, "mean_absolute_difference_in_changes_between_members_as_percent_of_their_mean_size": null}, "PBEsol against r²SCAN+rVV10": {"on_each_member's_sign": {"agree": 3, "disagree": 0}, "on_each_pair's_order": {"agree": 0, "disagree": 0, "too_close_to_tell": 3}, "mean_difference": -0.293, "mean_absolute_difference_as_percent_of_the_mean_size": 12.1, "mean_absolute_difference_in_changes_between_members_as_percent_of_their_mean_size": null}, "LDA against r²SCAN+rVV10": {"on_each_member's_sign": {"agree": 3, "disagree": 0}, "on_each_pair's_order": {"agree": 0, "disagree": 0, "too_close_to_tell": 3}, "mean_difference": -0.233, "mean_absolute_difference_as_percent_of_the_mean_size": 9.6, "mean_absolute_difference_in_changes_between_members_as_percent_of_their_mean_size": null}, "HSE06 against r²SCAN+rVV10": {"on_each_member's_sign": {"agree": 3, "disagree": 0}, "on_each_pair's_order": {"agree": 0, "disagree": 0, "too_close_to_tell": 3}, "mean_difference": 1.64, "mean_absolute_difference_as_percent_of_the_mean_size": 67.4, "mean_absolute_difference_in_changes_between_members_as_percent_of_their_mean_size": null}}}, {"quantity": "the barrier to uniform reversal by the tetragonal structure, in meV per formula unit", "methods_and_checks": ["DFT, from structures that the learned potential PET-MAD proposed. Each semilocal functional has its own relaxations, and any other method is a single point on those of r²SCAN+rVV10. A film is a bulk cell, strained from its own composition's stress-free polar phase. A barrier is its top over the starting state, so it leaves out the larger climb from any lower structure on the way. Barriers have no measured values. The nearest checks against measurements follow, for r²SCAN+rVV10. The steepest slope of a uniform reversal's energy against its polarisation, on the route where it's least, against the coercive fields along c of (111) HfO2 films with Ce, Y or Zr: 7.7 times as large on 5 values (mark 50%). This missed our marks. Films switch by nuclei and moving walls."], "members": [{"member": "Hf0.5Zr0.5O2", "r²SCAN+rVV10": 52.4, "r²SCAN": 52.1, "PBEsol": 47.4, "LDA": 42.8, "HSE06": 49.0}, {"member": "HfO2", "r²SCAN+rVV10": 74.4, "r²SCAN": 74.3, "PBEsol": 66.8, "LDA": 63.6, "HSE06": 67.9}, {"member": "ZrO2", "r²SCAN+rVV10": 34.5, "r²SCAN": 34.0, "PBEsol": 31.7, "LDA": 27.0, "HSE06": 32.6}], "agreement": {"margin": 2.0, "all methods": {"on_each_member's_sign": {"agree": 3, "disagree": 0}, "on_each_pair's_order": {"agree": 3, "disagree": 0}}, "r²SCAN against r²SCAN+rVV10": {"on_each_member's_sign": {"agree": 3, "disagree": 0}, "on_each_pair's_order": {"agree": 3, "disagree": 0}, "mean_difference": -0.3, "mean_absolute_difference_as_percent_of_the_mean_size": 0.6, "mean_absolute_difference_in_changes_between_members_as_percent_of_their_mean_size": 1.0}, "PBEsol against r²SCAN+rVV10": {"on_each_member's_sign": {"agree": 3, "disagree": 0}, "on_each_pair's_order": {"agree": 3, "disagree": 0}, "mean_difference": -5.13, "mean_absolute_difference_as_percent_of_the_mean_size": 9.5, "mean_absolute_difference_in_changes_between_members_as_percent_of_their_mean_size": 12.0}, "LDA against r²SCAN+rVV10": {"on_each_member's_sign": {"agree": 3, "disagree": 0}, "on_each_pair's_order": {"agree": 3, "disagree": 0}, "mean_difference": -9.3, "mean_absolute_difference_as_percent_of_the_mean_size": 17.3, "mean_absolute_difference_in_changes_between_members_as_percent_of_their_mean_size": 8.3}, "HSE06 against r²SCAN+rVV10": {"on_each_member's_sign": {"agree": 3, "disagree": 0}, "on_each_pair's_order": {"agree": 3, "disagree": 0}, "mean_difference": -3.93, "mean_absolute_difference_as_percent_of_the_mean_size": 7.3, "mean_absolute_difference_in_changes_between_members_as_percent_of_their_mean_size": 11.5}}}, {"quantity": "the barrier to uniform reversal across the cation planes, in meV per formula unit", "methods_and_checks": ["DFT, from structures that the learned potential PET-MAD proposed. Each semilocal functional has its own relaxations, and any other method is a single point on those of r²SCAN+rVV10. A film is a bulk cell, strained from its own composition's stress-free polar phase. A barrier is its top over the starting state, so it leaves out the larger climb from any lower structure on the way. Barriers have no measured values. The nearest checks against measurements follow, for r²SCAN+rVV10. The steepest slope of a uniform reversal's energy against its polarisation, on the route where it's least, against the coercive fields along c of (111) HfO2 films with Ce, Y or Zr: 7.7 times as large on 5 values (mark 50%). This missed our marks. Films switch by nuclei and moving walls."], "members": [{"member": "Hf0.5Zr0.5O2", "r²SCAN+rVV10": 142.3, "r²SCAN": 155.1, "PBEsol": 143.9, "LDA": 140.4, "HSE06": 171.5}, {"member": "HfO2", "r²SCAN+rVV10": 157.5, "r²SCAN": 171.4, "PBEsol": 157.1, "LDA": 153.4, "HSE06": 182.0}, {"member": "ZrO2", "r²SCAN+rVV10": 127.5, "r²SCAN": 139.4, "PBEsol": 131.3, "LDA": 128.0, "HSE06": 159.2}], "agreement": {"margin": 2.0, "all methods": {"on_each_member's_sign": {"agree": 3, "disagree": 0}, "on_each_pair's_order": {"agree": 3, "disagree": 0}}, "r²SCAN against r²SCAN+rVV10": {"on_each_member's_sign": {"agree": 3, "disagree": 0}, "on_each_pair's_order": {"agree": 3, "disagree": 0}, "mean_difference": 12.9, "mean_absolute_difference_as_percent_of_the_mean_size": 9.0, "mean_absolute_difference_in_changes_between_members_as_percent_of_their_mean_size": 6.7}, "PBEsol against r²SCAN+rVV10": {"on_each_member's_sign": {"agree": 3, "disagree": 0}, "on_each_pair's_order": {"agree": 3, "disagree": 0}, "mean_difference": 1.67, "mean_absolute_difference_as_percent_of_the_mean_size": 1.4, "mean_absolute_difference_in_changes_between_members_as_percent_of_their_mean_size": 14.0}, "LDA against r²SCAN+rVV10": {"on_each_member's_sign": {"agree": 3, "disagree": 0}, "on_each_pair's_order": {"agree": 3, "disagree": 0}, "mean_difference": -1.83, "mean_absolute_difference_as_percent_of_the_mean_size": 1.5, "mean_absolute_difference_in_changes_between_members_as_percent_of_their_mean_size": 15.3}, "HSE06 against r²SCAN+rVV10": {"on_each_member's_sign": {"agree": 3, "disagree": 0}, "on_each_pair's_order": {"agree": 3, "disagree": 0}, "mean_difference": 28.5, "mean_absolute_difference_as_percent_of_the_mean_size": 20.0, "mean_absolute_difference_in_changes_between_members_as_percent_of_their_mean_size": 24.0}}}, {"quantity": "the barrier on the lowest free path found, in meV per formula unit", "methods_and_checks": ["DFT, from structures that the learned potential PET-MAD proposed. Each semilocal functional has its own relaxations, and any other method is a single point on those of r²SCAN+rVV10. A film is a bulk cell, strained from its own composition's stress-free polar phase. A barrier is its top over the starting state, so it leaves out the larger climb from any lower structure on the way. On a free path the rows of atoms needn't reverse in step, so its barrier depends on the cell's size. The main method is r²SCAN+rVV10. The other methods have only the saddle that is highest in the main one. Barriers have no measured values. The nearest checks against measurements follow, for r²SCAN+rVV10. The steepest slope of a uniform reversal's energy against its polarisation, on the route where it's least, against the coercive fields along c of (111) HfO2 films with Ce, Y or Zr: 7.7 times as large on 5 values (mark 50%). This missed our marks. Films switch by nuclei and moving walls."], "members": [{"member": "Hf0.5Zr0.5O2", "r²SCAN+rVV10": 37.1, "r²SCAN": 36.6, "PBEsol": 33.9, "LDA": 37.3, "HSE06": 39.7}, {"member": "HfO2", "r²SCAN+rVV10": 39.1, "r²SCAN": 39.3, "PBEsol": 36.4, "LDA": 39.5, "HSE06": 41.6}, {"member": "ZrO2", "r²SCAN+rVV10": 31.7, "r²SCAN": 31.5, "PBEsol": 29.1, "LDA": 24.0, "HSE06": 30.3}], "agreement": {"margin": 2.0, "all methods": {"on_each_member's_sign": {"agree": 3, "disagree": 0}, "on_each_pair's_order": {"agree": 2, "disagree": 0, "too_close_to_tell": 1}}, "r²SCAN against r²SCAN+rVV10": {"on_each_member's_sign": {"agree": 3, "disagree": 0}, "on_each_pair's_order": {"agree": 2, "disagree": 0, "too_close_to_tell": 1}, "mean_difference": -0.167, "mean_absolute_difference_as_percent_of_the_mean_size": 0.8, "mean_absolute_difference_in_changes_between_members_as_percent_of_their_mean_size": 9.5}, "PBEsol against r²SCAN+rVV10": {"on_each_member's_sign": {"agree": 3, "disagree": 0}, "on_each_pair's_order": {"agree": 2, "disagree": 0, "too_close_to_tell": 1}, "mean_difference": -2.83, "mean_absolute_difference_as_percent_of_the_mean_size": 7.9, "mean_absolute_difference_in_changes_between_members_as_percent_of_their_mean_size": 8.1}, "LDA against r²SCAN+rVV10": {"on_each_member's_sign": {"agree": 3, "disagree": 0}, "on_each_pair's_order": {"agree": 2, "disagree": 0, "too_close_to_tell": 1}, "mean_difference": -2.37, "mean_absolute_difference_as_percent_of_the_mean_size": 7.7, "mean_absolute_difference_in_changes_between_members_as_percent_of_their_mean_size": 109.5}, "HSE06 against r²SCAN+rVV10": {"on_each_member's_sign": {"agree": 3, "disagree": 0}, "on_each_pair's_order": {"agree": 2, "disagree": 0, "too_close_to_tell": 1}, "mean_difference": 1.23, "mean_absolute_difference_as_percent_of_the_mean_size": 6.0, "mean_absolute_difference_in_changes_between_members_as_percent_of_their_mean_size": 54.1}}}, {"quantity": "the polarisation that reverses by the tetragonal structure, in μC/cm²", "methods_and_checks": ["DFT, from structures that the learned potential PET-MAD proposed. Each semilocal functional has its own relaxations, and any other method is a single point on those of r²SCAN+rVV10. A film is a bulk cell, strained from its own composition's stress-free polar phase. The nearest checks against measurements follow, for r²SCAN+rVV10. The polarisation by the tetragonal route, against spontaneous ones inferred from Y-doped HfO2 films: 12% off on 3 values (mark 20%). This met our marks. That polarisation, against √3 times the remanent one of (111) HfO2 films with Ce, Y or Zr: 2.1 times as large on 5 values (mark 20%); the changes are 46% off; 2 of 2 go the right way. This missed our marks. A remanent value counts only the part of a film that is polar and switches."], "members": [{"member": "Hf0.5Zr0.5O2", "r²SCAN+rVV10": 54.4, "r²SCAN": 52.6, "PBEsol": 54.5, "LDA": 56.0}, {"member": "HfO2", "r²SCAN+rVV10": 54.6, "r²SCAN": 52.8, "PBEsol": 54.6, "LDA": 56.4}, {"member": "ZrO2", "r²SCAN+rVV10": 54.1, "r²SCAN": 52.4, "PBEsol": 54.4, "LDA": 55.5}], "agreement": {"margin": 0.3, "all methods": {"on_each_member's_sign": {"agree": 3, "disagree": 0}, "on_each_pair's_order": {"agree": 0, "disagree": 0, "too_close_to_tell": 3}}, "r²SCAN against r²SCAN+rVV10": {"on_each_member's_sign": {"agree": 3, "disagree": 0}, "on_each_pair's_order": {"agree": 1, "disagree": 0, "too_close_to_tell": 2}, "mean_difference": -1.77, "mean_absolute_difference_as_percent_of_the_mean_size": 3.2, "mean_absolute_difference_in_changes_between_members_as_percent_of_their_mean_size": 20.0}, "PBEsol against r²SCAN+rVV10": {"on_each_member's_sign": {"agree": 3, "disagree": 0}, "on_each_pair's_order": {"agree": 0, "disagree": 0, "too_close_to_tell": 3}, "mean_difference": 0.133, "mean_absolute_difference_as_percent_of_the_mean_size": 0.2, "mean_absolute_difference_in_changes_between_members_as_percent_of_their_mean_size": 60.0}, "LDA against r²SCAN+rVV10": {"on_each_member's_sign": {"agree": 3, "disagree": 0}, "on_each_pair's_order": {"agree": 1, "disagree": 0, "too_close_to_tell": 2}, "mean_difference": 1.6, "mean_absolute_difference_as_percent_of_the_mean_size": 2.9, "mean_absolute_difference_in_changes_between_members_as_percent_of_their_mean_size": 80.0}}}, {"quantity": "the polarisation that reverses across the cation planes, in μC/cm²", "methods_and_checks": ["DFT, from structures that the learned potential PET-MAD proposed. Each semilocal functional has its own relaxations, and any other method is a single point on those of r²SCAN+rVV10. A film is a bulk cell, strained from its own composition's stress-free polar phase. The nearest checks against measurements follow, for r²SCAN+rVV10. The polarisation by the tetragonal route, against spontaneous ones inferred from Y-doped HfO2 films: 12% off on 3 values (mark 20%). This met our marks. That polarisation, against √3 times the remanent one of (111) HfO2 films with Ce, Y or Zr: 2.1 times as large on 5 values (mark 20%); the changes are 46% off; 2 of 2 go the right way. This missed our marks. A remanent value counts only the part of a film that is polar and switches."], "members": [{"member": "Hf0.5Zr0.5O2", "r²SCAN+rVV10": 68.0, "r²SCAN": 69.2, "PBEsol": 68.3, "LDA": 68.8}, {"member": "HfO2", "r²SCAN+rVV10": 68.9, "r²SCAN": 70.0, "PBEsol": 69.0, "LDA": 69.2}, {"member": "ZrO2", "r²SCAN+rVV10": 67.5, "r²SCAN": 68.6, "PBEsol": 67.8, "LDA": 68.5}], "agreement": {"margin": 0.3, "all methods": {"on_each_member's_sign": {"agree": 3, "disagree": 0}, "on_each_pair's_order": {"agree": 2, "disagree": 0, "too_close_to_tell": 1}}, "r²SCAN against r²SCAN+rVV10": {"on_each_member's_sign": {"agree": 3, "disagree": 0}, "on_each_pair's_order": {"agree": 3, "disagree": 0}, "mean_difference": 1.13, "mean_absolute_difference_as_percent_of_the_mean_size": 1.7, "mean_absolute_difference_in_changes_between_members_as_percent_of_their_mean_size": 7.1}, "PBEsol against r²SCAN+rVV10": {"on_each_member's_sign": {"agree": 3, "disagree": 0}, "on_each_pair's_order": {"agree": 3, "disagree": 0}, "mean_difference": 0.233, "mean_absolute_difference_as_percent_of_the_mean_size": 0.3, "mean_absolute_difference_in_changes_between_members_as_percent_of_their_mean_size": 14.3}, "LDA against r²SCAN+rVV10": {"on_each_member's_sign": {"agree": 3, "disagree": 0}, "on_each_pair's_order": {"agree": 2, "disagree": 0, "too_close_to_tell": 1}, "mean_difference": 0.7, "mean_absolute_difference_as_percent_of_the_mean_size": 1.0, "mean_absolute_difference_in_changes_between_members_as_percent_of_their_mean_size": 50.0}}}]}